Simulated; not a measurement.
{"formula": "MnCoB2", "space_group": "P2_1/m", "property": "relaxed structure and formation energy", "method": {"name": "r²SCAN", "program": "dft", "known_error": "On magnetic metals in our tests, it missed measured formation enthalpies by 0.08 eV per atom and volumes by 2% on average. Its competing phases and elements may have used any of our builds. Put on one zero, their energies agreed within 0.13 meV per atom in nine of ten, but about one magnetic run in fifty ended in another state."}, "notes": ["A learned potential took the relaxation's first steps, and DFT finished it. No distortion of lower symmetry was looked for, except any that an order of spins or orbitals brings, so the crystal may be unstable against one.", "The hull is built from a list of measured and predicted phases of these elements, in the same method. Most of those were relaxed by a learned potential and then loosely by DFT, which in a few left the potential's cell as it was.", "In our tests the cohesive energies of 22 transition metals missed by 0.4 eV per atom on average, and a compound carries its elements' errors in proportion.", "The states at the Fermi level are averaged over about 0.1 eV.", "A label such as B1 counts that element's sites, in the structure's order.", "r²SCAN puts the magnetic metals Cr, Fe and Co too low in energy beside many of their compounds, so one that has been made can seem unstable, most of all where that element is among its competing phases. In our tests, the formation energies of CoSb, Co₂P, Zr₂Co, HfCo₂, FeGe, FeSi and Cr₃Si lay about 0.1 to 0.2 eV per atom above measured ones, but those of Pt's alloys with Cr or Fe (CrPt₃, FePt, FePt₃ and Fe₃Pt) lay about as far below.", "r²SCAN can give a metal moments that are too large, or that the real one lacks, and can choose the wrong order."], "values": {"formation_energy_eV_per_atom": -0.308, "energy_above_hull_meV_per_atom": 70, "cohesive_energy_eV_per_atom": 5.39, "band_gap_eV": 0.0, "states_at_fermi_level_per_eV_per_atom": 0.38, "unenhanced_sommerfeld_coefficient_mJ_per_K2_per_mol_of_atoms": 0.9, "density_g_per_cm3": 7.01, "volume_Å3_per_atom": 8.02, "magnetic_order": "antiferromagnetic", "kind_of_order_is_decided_in_this_method": true, "net_moment_μB_per_formula_unit": 0.0, "dimensions_of_bonding": 3, "is_polar": false, "nearest_neighbours_Å": {"B–B": 1.79, "Co–B": 2.11, "Mn–B": 2.12}, "neighbours": {"Mn": "7 B at 2.12 to 2.17 Å, 4 Mn (2 at 2.55 and 2 at 2.99 Å) and 6 Co at 2.61 to 2.89 Å", "Co": "7 B at 2.11 to 2.19 Å, 6 Mn at 2.61 to 2.89 Å and 2 Co at 2.67 Å", "B1": "2 B at 1.79 Å (113° apart), 3 Co (1 at 2.11 and 2 at 2.12 Å) and 4 Mn (1 at 2.12, 1 at 2.14 and 2 at 2.16 Å)", "B2": "2 B at 1.83 Å (110° apart), 4 Co (3 at 2.13 and 1 at 2.19 Å) and 3 Mn at 2.17 Å"}, "lowest_mixture_of_other_formulas": [{"formula": "CoB", "space_group": "Pnma", "share_of_atoms": 0.5, "formation_energy_eV_per_atom": -0.287, "structure_is_from": "the Materials Project"}, {"formula": "MnB", "space_group": "Pnma", "share_of_atoms": 0.5, "formation_energy_eV_per_atom": -0.468, "structure_is_from": "the Materials Project"}], "energy_above_that_mixture_meV_per_atom": 70}, "measured": ["Measured on Co0.5Mn0.5B (alloy, Pnma): saturation moment per atom 0.4245 μB (VSM)."], "structure": {"cell": {"a": 4.008, "b": 2.991, "c": 5.357, "beta": 90.99}, "sites": [["Mn", "2e", 0.1195, 0.25, 0.1729], ["Co", "2e", 0.373, 0.25, 0.682], ["B", "2e", 0.6132, 0.25, 0.0367], ["B", "2e", 0.8768, 0.25, 0.5323]], "relaxed_in": "r²SCAN", "before_relaxation": {"source": "a calculated one from the Open Quantum Materials Database", "space_group": "P2_1/m", "cell": {"a": 4.003, "b": 3.012, "c": 5.319, "beta": 90.66}, "sites": [["Mn", "2e", 0.1213, 0.25, 0.1751], ["Co", "2e", 0.3791, 0.25, 0.68], ["B", "2e", 0.6141, 0.25, 0.0365], ["B", "2e", 0.8819, 0.25, 0.5321]]}}, "notes_on_the_results": {"notes": ["The formation energy is relative to antiferromagnetic δ-Mn (lower in r²SCAN than its usual form), ferromagnetic fcc Co (lower in r²SCAN than its usual form) and α-rhombohedral B.", "Another structure of this formula, one from OQMD in space group Pmn2_1, lies 27 meV per atom below the crystal. That structure has a formation energy of −0.335 eV per atom and 8.0 Å³ per atom, and is listed with 8 atoms in its primitive cell. On its own mesh of k-points, that structure's gap is zero in r²SCAN."]}, "run_times": {"relaxation_and_ground_state": ["The learned potential PET-OMat, first guess at the structure, which DFT may not use (8 atoms): 9 s on 4 vCPUs (Intel Xeon).", "r²SCAN single point, 19 runs (8 atoms): from 9 s (504 k-points, light settings) to 63 s (504 k-points, spin-polarised, light settings) on 4 vCPUs, summing to 7.9 min.", "r²SCAN single point, 27 runs (spin-polarised): from 6 s (16 atoms, 270 k-points, light settings) to 23 s (16 atoms, 720 k-points) on 16 vCPUs, summing to 5.5 min.", "r²SCAN relaxation, 5 runs (spin-polarised): from 13 s (8 atoms, 600 k-points, 6 steps) to 26 s (16 atoms, 324 k-points, 8 steps) on 16 vCPUs, summing to 99 s.", "r²SCAN single point with band energies (16 atoms, 720 k-points, bands at 449 k-points, spin-polarised): 24 s on 16 vCPUs (AMD EPYC).", "Together these used 2.5 vCPU-hours."]}}